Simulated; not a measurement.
{"material": "TiB₂ on diamond(111)", "family": "contacts to diamond", "design": {"semiconductor": "diamond", "face": "(111)", "contact": "TiB2", "termination": null}, "name": "TiB₂ on diamond(111)", "semiconductor": "diamond", "semiconductor_face": "(111)", "contact": "TiB2", "contact_structure": "AlB₂ type", "contact_space_group": "P6/mmm", "spin": "none, so any magnetic order is left out", "terminating_element": null, "segregated_element": null, "method": "Periodic cells of alternating semiconductor and contact, each with two interfaces and its own orientation of the contact, which takes the strain. The learned potential PET-MAD chose each cell's endings and arrangement. Our DFT code then relaxed all but the semiconductor's middle in r²SCAN (PAW, 480 eV). A barrier joins r²SCAN's Fermi level to the bulk's HSE06 band edges through the electrostatic potential in that middle, with spin–orbit coupling in the valence edge. It and the interface energy are means of the cell's two interfaces. The interface energy is against the bulk semiconductor and the strained contact, whose strain energy is the learned potential's, at the chemical potentials given, which are in the middle of any range that is left free, and against the pure element for any added atoms. That with no reservoir has each cell at the potentials that favour it least, of those that the two crystals allow. A relaxation has settled once its forces are under 0.12 eV/Å and the next step promises under 0.03 eV, or once they are under 0.35 eV/Å and two steps have gained under 0.03 eV.", "check_against_measurements": {"summary": "This method failed its comparison with measurements on such contacts. Against published hole barriers of 38 contacts on bare or terminated diamond, it was 0.62 eV off (root mean square), and 0.31 eV too high on average. The difference between two contacts or terminations was 0.66 eV off, which ties with the 0.67 eV of predicting none. Compounds and interface energies are unchecked. That comparison came before terminated faces were made to keep their order, and a rerun of most of those cases was no better. The calculated gap is 5.30 eV, against a measured 5.47 (as quoted by Baumann and Nemanich, Journal of Applied Physics 83, 2072, 1998). So these values are this method's, and aren't known to be a real contact's.", "properties": {}}, "notes": ["every interface is clean and at 0 K; the search lets the outer 3 to 4 Å of each crystal mix, which for a reactive metal can take up most or all of the contact, as that may be only 11 Å thick", "the search is short and can miss the lowest arrangement, and the barriers have no image lowering or band bending", "the k-mesh is shifted to leave out the zone's centre, so states at a band's very edge aren't sampled; a negative barrier means that the Fermi level lies in the band, and its size is rough", "VASP supplied the band edges' small steps from the k-mesh to the true extrema, and the spin–orbit shift"], "electron_barrier_eV": 3.88, "hole_barrier_eV": 1.41, "hse06_band_gap_eV": 5.3, "interface_energy_J_per_m2": 3.95, "interface_energy_with_no_reservoir_J_per_m2": 5.52, "values_are": "means over the cells", "cells_without_a_result": 0, "barrier_standard_error_eV": 0.22, "barrier_standard_error_is": "from these cells' scatter", "chemical_potentials_against_the_elements_eV": {"C": 0.0, "Ti": -1.68, "B": -0.84}, "cells": [{"contact_face": "(10-10)", "contact_strains_percent": [3.4, -4.6], "area_angstrom2": 38.4, "formula": "C126B40Ti24", "electron_barrier_eV": 3.62, "hole_barrier_eV": 1.68, "interface_energy_J_per_m2": 4.25, "k_mesh": [6, 6, 1], "largest_force_eV_per_angstrom": 0.188, "relaxation_settled": true, "thickest_mixed_layer_angstrom": 0.0, "contact_atoms": 64, "contact_atoms_over_3.6_angstrom_from_the_semiconductors": 46, "structure_from_the_learned_potential": {"lattice_angstrom": [[-1.259, 6.541, 0.0], [-5.035, -4.361, 0.0], [-0.946, 1.206, 33.791]], "species": ["Ti", "Ti", "Ti", "Ti", "B", "B", "B", "B", "B", "B", "B", "B", "Ti", "Ti", "Ti", "Ti", "C", "C", "C", "C", "C", "C", "C", "C", "C", "C", "C", "C", "C", "C", "C", "C", "C", "C", "C", "C", "C", "C", "C", "C", "C", "C", "C", "C", "C", "C", "C", "C", "C", "C", "C", "C", "C", "C", "C", "C", "C", "C", "C", "C", "C", "C", "C", "C", "C", "C", "C", "C", "C", "C", "C", "C", "C", "C", "C", "C", "C", "C", "C", "C", "C", "C", "C", "C", "C", "C", "C", "C", "C", "C", "C", "C", "C", "C", "C", "C", "C", "C", "C", "C", "C", "C", "C", "C", "C", "C", "C", "C", "C", "C", "C", "C", "C", "C", "C", "C", "C", "C", "C", "C", "C", "C", "C", "C", "C", "C", "C", "C", "C", "C", "C", "C", "C", "C", "C", "C", "C", "C", "C", "C", "C", "C", "Ti", "Ti", "Ti", "Ti", "B", "B", "B", "B", "B", "B", "B", "B", "Ti", "Ti", "Ti", "Ti", "B", "B", "B", "B", "B", "B", "B", "B", "Ti", "Ti", "Ti", "Ti", "B", "B", "B", "B", "B", "B", "B", "B", "Ti", "Ti", "Ti", "Ti", "B", "B", "B", "B", "B", "B", "B", "B"], "cartesian_positions_angstrom": [[-1.887, 5.022, -12.939], [-5.039, -1.509, -12.938], [-4.415, 2.856, -12.936], [-2.52, 0.667, -12.926], [-2.217, 2.838, -12.075], [-2.831, -1.502, -12.067], [-0.322, 0.66, -12.054], [-4.722, 0.673, -12.049], [-3.154, 3.937, -11.238], [-1.265, 1.751, -11.23], [-3.767, -0.402, -11.224], [-5.663, 1.76, -11.215], [-4.105, -2.546, -10.309], [-1.002, 3.865, -10.296], [-1.539, -0.507, -10.252], [-3.453, 1.815, -10.243], [-5.036, -1.451, -8.489], [-2.506, 2.903, -8.477], [-1.295, 5.082, -8.469], [-2.542, -1.455, -8.47], [-4.994, 2.889, -8.485], [-1.262, 0.694, -8.441], [-3.792, 0.718, -8.431], [-5.035, -2.919, -8.029], [-1.268, 3.616, -7.988], [-5.047, 1.455, -8.0], [-2.511, 1.445, -7.986], [-3.786, -0.725, -7.994], [-1.274, -0.747, -7.964], [-3.766, 3.634, -7.985], [-5.028, -2.915, -6.432], [-3.785, -0.729, -6.422], [-1.259, 3.631, -6.408], [-5.047, 1.454, -6.419], [-3.774, 3.634, -6.414], [-2.521, 1.459, -6.407], [-1.271, -0.727, -6.396], [-1.252, 2.177, -5.911], [-2.528, 0.002, -5.907], [-3.775, -2.183, -5.909], [-5.039, -4.364, -5.912], [-3.784, 2.184, -5.91], [-2.524, 4.358, -5.899], [-5.04, 0.002, -5.914], [-2.522, 0.001, -4.36], [-3.782, -2.182, -4.359], [-1.258, 2.181, -4.36], [-2.521, 4.353, -4.346], [-3.778, 2.182, -4.361], [-5.042, -4.361, -4.363], [-5.039, 0.003, -4.369], [-5.038, -1.451, -3.846], [-1.262, 5.089, -3.849], [-3.781, 0.731, -3.849], [-5.036, 2.905, -3.846], [-1.263, 0.728, -3.843], [-2.517, 2.903, -3.846], [-2.524, -1.453, -3.847], [-5.036, -1.454, -2.313], [-1.259, 5.088, -2.313], [-3.777, 0.727, -2.313], [-5.036, 2.907, -2.313], [-1.259, 0.727, -2.313], [-2.518, 2.907, -2.313], [-2.518, -1.454, -2.313], [-3.777, -0.727, -1.799], [-5.036, 1.454, -1.799], [-2.518, 1.454, -1.799], [-3.777, 3.634, -1.799], [-5.036, -2.907, -1.799], [-1.259, 3.634, -1.799], [-1.259, -0.727, -1.799], [-3.777, -0.727, -0.257], [-5.036, 1.454, -0.257], [-2.518, 1.454, -0.257], [-3.777, 3.634, -0.257], [-5.036, -2.907, -0.257], [-1.259, 3.634, -0.257], [-1.259, -0.727, -0.257], [-2.518, 0.0, 0.257], [-3.777, 2.18, 0.257], [-1.259, 2.18, 0.257], [-2.518, 4.361, 0.257], [-3.777, -2.18, 0.257], [-5.036, 0.0, 0.257], [-1.259, 6.541, 0.257], [-2.518, 0.0, 1.799], [-3.777, 2.18, 1.799], [-1.259, 2.18, 1.799], [-2.518, 4.361, 1.799], [-3.777, -2.18, 1.799], [-5.036, 0.0, 1.799], [-1.259, 6.541, 1.799], [-1.259, 0.727, 2.313], [-2.518, 2.907, 2.313], [-5.036, -1.454, 2.313], [-1.259, 5.088, 2.313], [-2.518, -1.454, 2.313], [-3.777, 0.727, 2.313], [-5.036, 2.907, 2.313], [-1.258, 0.734, 3.847], [-2.52, 2.913, 3.846], [-5.036, -1.446, 3.847], [-1.26, 5.092, 3.847], [-2.52, -1.452, 3.848], [-3.777, 0.738, 3.848], [-5.036, 2.913, 3.844], [-3.778, 3.638, 4.354], [-5.034, -2.902, 4.354], [-3.777, -0.72, 4.361], [-1.264, 3.637, 4.362], [-2.515, 1.458, 4.357], [-1.261, -0.719, 4.361], [-5.037, 1.462, 4.359], [-3.776, 3.642, 5.9], [-1.269, 3.638, 5.909], [-3.783, -0.719, 5.913], [-1.264, -0.722, 5.908], [-5.033, -2.9, 5.908], [-2.517, 1.466, 5.902], [-5.035, 1.457, 5.911], [-3.772, 2.188, 6.397], [-2.523, 0.012, 6.402], [-2.528, 4.364, 6.411], [-3.776, -2.172, 6.412], [-1.257, 2.187, 6.419], [-5.049, 0.006, 6.42], [-6.288, 2.182, 6.422], [-3.765, 2.208, 7.968], [-1.258, 2.183, 7.991], [-2.535, 4.371, 7.982], [-2.53, 0.026, 7.981], [-6.291, 2.189, 8.001], [-3.778, -2.156, 8.0], [-5.041, 0.028, 8.018], [-1.25, 0.74, 8.437], [-3.778, 0.77, 8.451], [-2.497, 2.918, 8.471], [-2.536, -1.434, 8.47], [-1.31, 5.112, 8.484], [-5.007, 2.913, 8.474], [-5.051, -1.44, 8.486], [-1.594, -0.36, 10.249], [-3.502, 1.97, 10.257], [-4.045, -2.405, 10.3], [-0.941, 4.005, 10.314], [-5.672, 1.88, 11.216], [-1.273, 1.862, 11.226], [-3.775, -0.29, 11.232], [-3.142, 4.066, 11.239], [-0.323, 0.784, 12.049], [-4.722, 0.798, 12.054], [-2.212, 2.961, 12.069], [-2.826, -1.379, 12.077], [-2.524, 0.791, 12.927], [-5.039, -1.393, 12.938], [-1.886, 5.144, 12.937], [-4.416, 2.977, 12.939], [-2.832, -1.387, 13.84], [-0.324, 0.784, 13.828], [-4.723, 0.792, 13.83], [-2.21, 2.966, 13.837], [-3.779, -0.297, 14.711], [-1.267, 1.874, 14.71], [-5.671, 1.878, 14.709], [-3.151, 4.059, 14.713], [-0.947, 4.057, 15.579], [-3.468, 1.88, 15.58], [-1.576, -0.304, 15.582], [-4.098, -2.481, 15.577], [-3.78, -0.301, 16.453], [-1.265, 1.875, 16.453], [-5.669, 1.878, 16.452], [-3.152, 4.057, 16.454], [-4.725, 0.789, 17.339], [-2.209, 2.965, 17.338], [-0.32, 0.786, 17.339], [-2.838, -1.393, 17.337], [-1.891, 5.146, 18.213], [-4.412, 2.969, 18.208], [-2.52, 0.785, 18.209], [-5.042, -1.392, 18.21], [-4.723, 0.79, 19.082], [-2.211, 2.961, 19.081], [-0.319, 0.786, 19.083], [-2.839, -1.396, 19.078], [-5.665, 1.881, 19.964], [-3.157, 4.051, 19.952], [-1.266, 1.873, 19.962], [-3.779, -0.301, 19.954]]}, "structure_relaxed_in_r2scan": {"lattice_angstrom": [[-1.259, 6.541, 0.0], [-5.035, -4.361, 0.0], [-1.073, 1.216, 33.73]], "species": ["Ti", "Ti", "Ti", "Ti", "B", "B", "B", "B", "B", "B", "B", "B", "Ti", "Ti", "Ti", "Ti", "C", "C", "C", "C", "C", "C", "C", "C", "C", "C", "C", "C", "C", "C", "C", "C", "C", "C", "C", "C", "C", "C", "C", "C", "C", "C", "C", "C", "C", "C", "C", "C", "C", "C", "C", "C", "C", "C", "C", "C", "C", "C", "C", "C", "C", "C", "C", "C", "C", "C", "C", "C", "C", "C", "C", "C", "C", "C", "C", "C", "C", "C", "C", "C", "C", "C", "C", "C", "C", "C", "C", "C", "C", "C", "C", "C", "C", "C", "C", "C", "C", "C", "C", "C", "C", "C", "C", "C", "C", "C", "C", "C", "C", "C", "C", "C", "C", "C", "C", "C", "C", "C", "C", "C", "C", "C", "C", "C", "C", "C", "C", "C", "C", "C", "C", "C", "C", "C", "C", "C", "C", "C", "C", "C", "C", "C", "Ti", "Ti", "Ti", "Ti", "B", "B", "B", "B", "B", "B", "B", "B", "Ti", "Ti", "Ti", "Ti", "B", "B", "B", "B", "B", "B", "B", "B", "Ti", "Ti", "Ti", "Ti", "B", "B", "B", "B", "B", "B", "B", "B", "Ti", "Ti", "Ti", "Ti", "B", "B", "B", "B", "B", "B", "B", "B"], "cartesian_positions_angstrom": [[-1.814, 5.015, -12.926], [-4.959, -1.517, -12.919], [-4.33, 2.85, -12.928], [-2.443, 0.66, -12.914], [-2.134, 2.832, -12.058], [-2.754, -1.515, -12.055], [-0.236, 0.654, -12.032], [-4.639, 0.666, -12.031], [-3.081, 3.922, -11.206], [-1.201, 1.738, -11.204], [-3.664, -0.405, -11.188], [-5.587, 1.747, -11.178], [-4.038, -2.557, -10.312], [-0.908, 3.886, -10.302], [-1.478, -0.498, -10.277], [-3.363, 1.76, -10.269], [-5.022, -1.462, -8.49], [-2.51, 2.902, -8.455], [-1.284, 5.094, -8.469], [-2.542, -1.462, -8.469], [-4.996, 2.887, -8.47], [-1.271, 0.715, -8.439], [-3.806, 0.712, -8.446], [-5.037, -2.922, -8.029], [-1.264, 3.624, -8.012], [-5.048, 1.449, -7.994], [-2.519, 1.443, -8.002], [-3.783, -0.729, -7.994], [-1.276, -0.74, -7.988], [-3.762, 3.632, -7.988], [-5.031, -2.906, -6.428], [-3.779, -0.729, -6.418], [-1.254, 3.635, -6.418], [-5.047, 1.453, -6.419], [-3.772, 3.633, -6.412], [-2.525, 1.455, -6.412], [-1.266, -0.728, -6.404], [-1.26, 2.181, -5.927], [-2.524, -0.001, -5.915], [-3.775, -2.182, -5.915], [-5.039, -4.357, -5.919], [-3.783, 2.18, -5.913], [-2.518, 4.358, -5.919], [-5.036, -0.0, -5.915], [-2.52, 0.001, -4.365], [-3.777, -2.18, -4.366], [-1.26, 2.18, -4.37], [-2.515, 4.362, -4.368], [-3.779, 2.181, -4.364], [-5.04, -4.36, -4.367], [-5.038, -0.002, -4.366], [-5.037, -1.456, -3.856], [-1.259, 5.088, -3.855], [-3.78, 0.727, -3.855], [-5.038, 2.908, -3.856], [-1.26, 0.727, -3.856], [-2.518, 2.909, -3.858], [-2.516, -1.454, -3.857], [-5.036, -1.454, -2.313], [-1.259, 5.088, -2.313], [-3.777, 0.727, -2.313], [-5.036, 2.907, -2.313], [-1.259, 0.727, -2.313], [-2.518, 2.907, -2.313], [-2.518, -1.454, -2.313], [-3.777, -0.727, -1.799], [-5.036, 1.454, -1.799], [-2.518, 1.454, -1.799], [-3.777, 3.634, -1.799], [-5.036, -2.907, -1.799], [-1.259, 3.634, -1.799], [-1.259, -0.727, -1.799], [-3.777, -0.727, -0.257], [-5.036, 1.454, -0.257], [-2.518, 1.454, -0.257], [-3.777, 3.634, -0.257], [-5.036, -2.907, -0.257], [-1.259, 3.634, -0.257], [-1.259, -0.727, -0.257], [-2.518, 0.0, 0.257], [-3.777, 2.18, 0.257], [-1.259, 2.18, 0.257], [-2.518, 4.361, 0.257], [-3.777, -2.18, 0.257], [-5.036, 0.0, 0.257], [-1.259, 6.541, 0.257], [-2.518, 0.0, 1.799], [-3.777, 2.18, 1.799], [-1.259, 2.18, 1.799], [-2.518, 4.361, 1.799], [-3.777, -2.18, 1.799], [-5.036, 0.0, 1.799], [-1.259, 6.541, 1.799], [-1.259, 0.727, 2.313], [-2.518, 2.907, 2.313], [-5.036, -1.454, 2.313], [-1.259, 5.088, 2.313], [-2.518, -1.454, 2.313], [-3.777, 0.727, 2.313], [-5.036, 2.907, 2.313], [-1.256, 0.723, 3.855], [-2.519, 2.906, 3.856], [-5.038, -1.452, 3.856], [-1.254, 5.087, 3.855], [-2.518, -1.45, 3.857], [-3.771, 0.726, 3.857], [-5.037, 2.909, 3.856], [-3.778, 3.637, 4.362], [-5.035, -2.905, 4.367], [-3.78, -0.727, 4.369], [-1.261, 3.635, 4.368], [-2.512, 1.451, 4.367], [-1.255, -0.73, 4.368], [-5.029, 1.453, 4.363], [-3.779, 3.634, 5.912], [-1.258, 3.636, 5.918], [-3.781, -0.726, 5.926], [-1.254, -0.729, 5.916], [-5.033, -2.907, 5.916], [-2.51, 1.452, 5.917], [-5.031, 1.458, 5.914], [-3.766, 2.181, 6.404], [-2.514, -0.004, 6.411], [-2.525, 4.357, 6.411], [-3.779, -2.18, 6.417], [-1.254, 2.182, 6.417], [-5.041, 0.008, 6.426], [-6.284, 2.18, 6.418], [-3.758, 2.193, 7.988], [-1.254, 2.184, 7.993], [-2.526, 4.366, 7.987], [-2.516, 0.01, 8.002], [-6.281, 2.188, 7.995], [-3.768, -2.169, 8.01], [-5.033, 0.012, 8.027], [-1.231, 0.743, 8.446], [-3.767, 0.738, 8.438], [-2.494, 2.919, 8.468], [-2.521, -1.449, 8.456], [-1.293, 5.111, 8.471], [-5.008, 2.901, 8.467], [-5.047, -1.448, 8.489], [-1.647, -0.309, 10.272], [-3.536, 1.951, 10.275], [-4.104, -2.429, 10.3], [-0.974, 4.013, 10.312], [-5.719, 1.888, 11.178], [-1.347, 1.86, 11.189], [-3.81, -0.282, 11.204], [-3.191, 4.072, 11.207], [-0.372, 0.79, 12.032], [-4.775, 0.801, 12.033], [-2.257, 2.969, 12.056], [-2.877, -1.377, 12.059], [-2.568, 0.795, 12.915], [-5.087, -1.388, 12.92], [-1.94, 5.146, 12.929], [-4.456, 2.981, 12.926], [-2.888, -1.39, 13.807], [-0.37, 0.789, 13.801], [-4.775, 0.792, 13.8], [-2.256, 2.97, 13.808], [-3.827, -0.296, 14.682], [-1.312, 1.88, 14.684], [-5.717, 1.883, 14.681], [-3.199, 4.062, 14.684], [-0.996, 4.059, 15.555], [-3.515, 1.881, 15.546], [-1.624, -0.299, 15.55], [-4.146, -2.48, 15.554], [-3.831, -0.301, 16.424], [-1.313, 1.879, 16.425], [-5.719, 1.879, 16.425], [-3.201, 4.059, 16.425], [-4.77, 0.793, 17.305], [-2.252, 2.973, 17.306], [-0.364, 0.793, 17.305], [-2.882, -1.387, 17.306], [-1.937, 5.152, 18.177], [-4.46, 2.971, 18.18], [-2.569, 0.79, 18.184], [-5.087, -1.387, 18.176], [-4.772, 0.792, 19.046], [-2.256, 2.967, 19.049], [-0.367, 0.789, 19.049], [-2.885, -1.391, 19.046], [-5.713, 1.882, 19.929], [-3.196, 4.062, 19.923], [-1.308, 1.88, 19.93], [-3.828, -0.299, 19.922]]}}, {"contact_face": "(0001)", "contact_strains_percent": [-3.9, -3.9], "area_angstrom2": 22.0, "formula": "C80B24Ti15", "electron_barrier_eV": 4.32, "hole_barrier_eV": 0.97, "interface_energy_J_per_m2": 3.71, "k_mesh": [6, 6, 1], "largest_force_eV_per_angstrom": 0.343, "relaxation_settled": true, "thickest_mixed_layer_angstrom": 0.0, "contact_atoms": 39, "contact_atoms_over_3.6_angstrom_from_the_semiconductors": 29, "structure_from_the_learned_potential": {"lattice_angstrom": [[5.035, 0.0, 0.0], [-2.518, 4.361, 0.0], [-0.014, -1.462, 35.88]], "species": ["Ti", "Ti", "Ti", "B", "B", "B", "B", "B", "B", "Ti", "Ti", "Ti", "C", "C", "C", "C", "C", "C", "C", "C", "C", "C", "C", "C", "C", "C", "C", "C", "C", "C", "C", "C", "C", "C", "C", "C", "C", "C", "C", "C", "C", "C", "C", "C", "C", "C", "C", "C", "C", "C", "C", "C", "C", "C", "C", "C", "C", "C", "C", "C", "C", "C", "C", "C", "C", "C", "C", "C", "C", "C", "C", "C", "C", "C", "C", "C", "C", "C", "C", "C", "C", "C", "C", "C", "C", "C", "C", "C", "C", "C", "C", "C", "Ti", "Ti", "Ti", "B", "B", "B", "B", "B", "B", "Ti", "Ti", "Ti", "B", "B", "B", "B", "B", "B", "Ti", "Ti", "Ti", "B", "B", "B", "B", "B", "B"], "cartesian_positions_angstrom": [[-0.008, 4.354, -15.69], [2.51, 2.9, -15.676], [-0.008, 1.446, -15.675], [-1.688, 4.354, -14.04], [-0.848, 2.898, -14.041], [0.834, 2.898, -14.039], [1.67, 1.45, -14.039], [1.674, 4.354, -14.039], [3.351, 1.449, -14.038], [-0.008, 4.354, -12.52], [-0.008, 1.448, -12.401], [2.514, 2.902, -12.373], [1.249, 2.171, -10.546], [2.513, 4.364, -10.54], [3.781, 2.17, -10.534], [0.006, 4.357, -10.466], [2.512, 2.901, -10.062], [3.778, 0.72, -10.015], [0.001, 2.903, -10.015], [1.26, 0.719, -10.019], [2.516, 2.904, -8.474], [3.784, 0.728, -8.453], [1.25, 0.732, -8.454], [-0.002, 2.893, -8.454], [-1.259, 3.63, -7.96], [1.257, 3.628, -7.96], [2.519, 1.449, -7.96], [0.0, 1.45, -7.937], [1.259, 3.627, -6.413], [-1.26, 3.632, -6.417], [2.518, 1.452, -6.416], [0.002, 1.45, -6.407], [-0.002, 4.357, -5.908], [-2.517, 4.358, -5.904], [3.779, 2.179, -5.903], [1.259, 2.175, -5.9], [2.518, 0.001, -4.369], [3.78, 2.183, -4.361], [1.259, 2.176, -4.362], [2.516, 4.36, -4.362], [1.258, 0.724, -3.844], [0.001, 2.908, -3.848], [3.776, 0.73, -3.852], [2.518, 2.904, -3.851], [1.259, 0.727, -2.313], [0.0, 2.907, -2.313], [3.777, 0.727, -2.313], [2.518, 2.907, -2.313], [2.518, 1.454, -1.799], [1.259, 3.634, -1.799], [0.0, 1.454, -1.799], [-1.259, 3.634, -1.799], [2.518, 1.454, -0.257], [1.259, 3.634, -0.257], [0.0, 1.454, -0.257], [-1.259, 3.634, -0.257], [-1.259, 2.18, 0.257], [-2.518, 4.361, 0.257], [1.259, 2.18, 0.257], [0.0, 4.361, 0.257], [-1.259, 2.18, 1.799], [-2.518, 4.361, 1.799], [1.259, 2.18, 1.799], [0.0, 4.361, 1.799], [0.0, 2.907, 2.313], [1.259, 0.727, 2.313], [2.518, 2.907, 2.313], [3.777, 0.727, 2.313], [-0.003, 2.907, 3.856], [1.256, 0.727, 3.844], [2.518, 2.91, 3.846], [3.777, 0.729, 3.845], [-1.262, 3.636, 4.367], [1.261, 3.637, 4.365], [2.517, 1.455, 4.35], [-0.002, 1.452, 4.364], [2.516, 1.454, 5.889], [-1.262, 3.636, 5.91], [-0.002, 1.452, 5.914], [1.259, 3.637, 5.914], [1.265, 2.175, 6.412], [3.766, 2.18, 6.408], [2.513, 0.009, 6.408], [-2.52, 4.362, 6.424], [1.257, 2.181, 7.967], [3.773, 2.185, 7.964], [-0.005, 4.366, 7.968], [2.516, 4.366, 8.01], [-0.002, 2.911, 8.412], [2.513, 2.902, 8.492], [1.26, 0.736, 8.492], [3.766, 0.737, 8.488], [2.497, 4.348, 10.322], [2.496, 1.44, 10.348], [-0.026, 2.892, 10.468], [1.658, 2.892, 11.984], [0.818, 4.348, 11.985], [-0.864, 4.348, 11.986], [0.818, 1.436, 11.986], [4.171, 1.436, 11.986], [3.331, 2.892, 11.987], [2.494, 1.438, 13.623], [2.494, 4.345, 13.623], [-0.023, 2.891, 13.637], [4.173, 1.438, 15.276], [1.656, 2.892, 15.276], [-0.862, 4.346, 15.276], [3.334, 2.892, 15.276], [0.817, 4.345, 15.276], [0.816, 1.438, 15.276], [-0.022, 2.892, 16.913], [2.496, 4.345, 16.913], [2.496, 1.438, 16.914], [4.174, 1.438, 18.55], [1.657, 2.892, 18.55], [-0.861, 4.346, 18.55], [3.335, 2.892, 18.55], [0.817, 4.346, 18.55], [0.818, 1.438, 18.55]]}, "structure_relaxed_in_r2scan": {"lattice_angstrom": [[5.035, 0.0, 0.0], [-2.518, 4.361, 0.0], [-0.013, -1.474, 35.916]], "species": ["Ti", "Ti", "Ti", "B", "B", "B", "B", "B", "B", "Ti", "Ti", "Ti", "C", "C", "C", "C", "C", "C", "C", "C", "C", "C", "C", "C", "C", "C", "C", "C", "C", "C", "C", "C", "C", "C", "C", "C", "C", "C", "C", "C", "C", "C", "C", "C", "C", "C", "C", "C", "C", "C", "C", "C", "C", "C", "C", "C", "C", "C", "C", "C", "C", "C", "C", "C", "C", "C", "C", "C", "C", "C", "C", "C", "C", "C", "C", "C", "C", "C", "C", "C", "C", "C", "C", "C", "C", "C", "C", "C", "C", "C", "C", "C", "Ti", "Ti", "Ti", "B", "B", "B", "B", "B", "B", "Ti", "Ti", "Ti", "B", "B", "B", "B", "B", "B", "Ti", "Ti", "Ti", "B", "B", "B", "B", "B", "B"], "cartesian_positions_angstrom": [[-0.006, 4.36, -15.711], [2.512, 2.906, -15.71], [-0.006, 1.453, -15.705], [-1.688, 4.359, -14.063], [-0.847, 2.904, -14.064], [0.836, 2.904, -14.063], [1.672, 1.456, -14.063], [1.676, 4.36, -14.063], [3.353, 1.456, -14.063], [-0.006, 4.359, -12.536], [-0.006, 1.454, -12.43], [2.514, 2.907, -12.409], [1.254, 2.179, -10.555], [2.521, 4.373, -10.557], [3.785, 2.179, -10.564], [-0.005, 4.365, -10.478], [2.523, 2.911, -10.085], [3.772, 0.728, -10.04], [-0.002, 2.913, -10.032], [1.26, 0.73, -10.026], [2.514, 2.909, -8.491], [3.781, 0.727, -8.472], [1.242, 0.733, -8.463], [-0.006, 2.897, -8.467], [-1.263, 3.636, -7.975], [1.255, 3.626, -7.978], [2.51, 1.455, -7.983], [-0.005, 1.454, -7.944], [1.26, 3.638, -6.432], [-1.268, 3.637, -6.421], [2.514, 1.461, -6.433], [-0.005, 1.458, -6.406], [-0.003, 4.366, -5.922], [-2.523, 4.365, -5.903], [3.77, 2.184, -5.913], [1.257, 2.186, -5.91], [2.521, 0.004, -4.375], [3.778, 2.186, -4.368], [1.26, 2.185, -4.366], [2.514, 4.36, -4.358], [1.262, 0.729, -3.859], [0.004, 2.914, -3.854], [3.773, 0.731, -3.852], [2.516, 2.906, -3.85], [1.259, 0.727, -2.313], [0.0, 2.907, -2.313], [3.777, 0.727, -2.313], [2.518, 2.907, -2.313], [2.518, 1.454, -1.799], [1.259, 3.634, -1.799], [0.0, 1.454, -1.799], [-1.259, 3.634, -1.799], [2.518, 1.454, -0.257], [1.259, 3.634, -0.257], [0.0, 1.454, -0.257], [-1.259, 3.634, -0.257], [-1.259, 2.18, 0.257], [-2.518, 4.361, 0.257], [1.259, 2.18, 0.257], [0.0, 4.361, 0.257], [-1.259, 2.18, 1.799], [-2.518, 4.361, 1.799], [1.259, 2.18, 1.799], [0.0, 4.361, 1.799], [0.0, 2.907, 2.313], [1.259, 0.727, 2.313], [2.518, 2.907, 2.313], [3.777, 0.727, 2.313], [0.001, 2.906, 3.855], [1.258, 0.723, 3.852], [2.519, 2.907, 3.853], [3.779, 0.725, 3.856], [-1.258, 3.631, 4.367], [1.259, 3.631, 4.366], [2.517, 1.453, 4.361], [0.002, 1.455, 4.371], [2.521, 1.447, 5.899], [-1.257, 3.631, 5.921], [-0.0, 1.455, 5.924], [1.26, 3.628, 5.921], [1.272, 2.169, 6.419], [3.766, 2.174, 6.415], [2.519, 0.006, 6.416], [-2.517, 4.36, 6.427], [1.262, 2.173, 7.984], [3.784, 2.179, 7.979], [0.004, 4.352, 7.98], [2.522, 4.353, 8.023], [0.008, 2.903, 8.421], [2.522, 2.891, 8.503], [1.268, 0.722, 8.502], [3.773, 0.727, 8.501], [2.503, 4.342, 10.352], [2.502, 1.433, 10.373], [-0.022, 2.883, 10.479], [1.664, 2.887, 12.003], [0.823, 4.342, 12.004], [-0.86, 4.342, 12.005], [0.822, 1.429, 12.006], [4.177, 1.428, 12.008], [3.335, 2.886, 12.007], [2.5, 1.432, 13.647], [2.499, 4.34, 13.652], [-0.019, 2.886, 13.653], [4.178, 1.433, 15.29], [1.66, 2.886, 15.29], [-0.858, 4.34, 15.29], [3.338, 2.886, 15.29], [0.82, 4.339, 15.29], [0.821, 1.432, 15.29], [-0.019, 2.886, 16.929], [2.5, 4.339, 16.928], [2.498, 1.433, 16.93], [4.178, 1.433, 18.567], [1.66, 2.886, 18.568], [-0.858, 4.34, 18.568], [3.338, 2.886, 18.568], [0.82, 4.339, 18.568], [0.821, 1.432, 18.568]]}}, {"contact_face": "(10-10)", "contact_strains_percent": [0.5, -6.6], "area_angstrom2": 27.4, "formula": "C90B30Ti18", "electron_barrier_eV": 3.71, "hole_barrier_eV": 1.59, "interface_energy_J_per_m2": 3.89, "k_mesh": [6, 4, 1], "largest_force_eV_per_angstrom": 0.337, "relaxation_settled": true, "thickest_mixed_layer_angstrom": 0.0, "contact_atoms": 48, "contact_atoms_over_3.6_angstrom_from_the_semiconductors": 36, "structure_from_the_learned_potential": {"lattice_angstrom": [[0.0, 4.361, 0.0], [-6.294, -2.18, 0.0], [-0.236, 1.24, 33.991]], "species": ["Ti", "Ti", "Ti", "B", "B", "B", "B", "B", "B", "Ti", "Ti", "Ti", "C", "C", "C", "C", "C", "C", "C", "C", "C", "C", "C", "C", "C", "C", "C", "C", "C", "C", "C", "C", "C", "C", "C", "C", "C", "C", "C", "C", "C", "C", "C", "C", "C", "C", "C", "C", "C", "C", "C", "C", "C", "C", "C", "C", "C", "C", "C", "C", "C", "C", "C", "C", "C", "C", "C", "C", "C", "C", "C", "C", "C", "C", "C", "C", "C", "C", "C", "C", "C", "C", "C", "C", "C", "C", "C", "C", "C", "C", "C", "C", "C", "C", "C", "C", "C", "C", "C", "C", "C", "C", "Ti", "Ti", "Ti", "B", "B", "B", "B", "B", "B", "Ti", "Ti", "Ti", "B", "B", "B", "B", "B", "B", "Ti", "Ti", "Ti", "B", "B", "B", "B", "B", "B", "Ti", "Ti", "Ti", "B", "B", "B", "B", "B", "B"], "cartesian_positions_angstrom": [[-3.161, 0.647, -13.027], [-5.257, -1.527, -13.026], [-1.061, 2.831, -13.019], [-3.156, 2.822, -12.128], [-1.061, 0.656, -12.122], [-5.261, 0.651, -12.108], [-2.102, -0.452, -11.304], [-4.216, 1.738, -11.305], [-0.014, 1.759, -11.29], [-4.159, -0.492, -10.294], [-0.007, 4.002, -10.288], [-2.167, 1.673, -10.288], [-1.233, 0.728, -8.478], [-3.756, 0.724, -8.472], [-2.542, 2.904, -8.472], [-5.06, -1.45, -8.477], [-6.293, 0.72, -8.432], [-1.264, 3.637, -7.999], [-3.782, -0.735, -7.988], [-5.029, 1.459, -7.996], [-2.513, 1.441, -7.991], [0.002, 1.463, -7.98], [0.004, 1.464, -6.411], [-3.778, -0.729, -6.411], [-1.26, 3.641, -6.415], [-5.037, 1.46, -6.415], [-2.512, 1.454, -6.414], [-3.777, 2.177, -5.909], [-6.297, -2.171, -5.908], [-1.256, 2.188, -5.911], [-2.519, 0.001, -5.911], [-5.031, 0.005, -5.904], [-3.774, 2.182, -4.362], [-6.298, -2.181, -4.363], [-1.257, 2.187, -4.365], [-2.521, 0.005, -4.364], [-5.035, 0.002, -4.361], [-5.037, -1.452, -3.852], [-2.517, 2.912, -3.85], [-3.78, 0.729, -3.849], [0.003, 2.911, -3.85], [-1.26, 0.733, -3.851], [-5.036, -1.454, -2.313], [-2.518, 2.907, -2.313], [-3.777, 0.727, -2.313], [0.0, 2.907, -2.313], [-1.259, 0.727, -2.313], [-3.777, -0.727, -1.799], [-1.259, 3.634, -1.799], [-2.518, 1.454, -1.799], [-5.036, 1.454, -1.799], [0.0, 1.454, -1.799], [-3.777, -0.727, -0.257], [-1.259, 3.634, -0.257], [-2.518, 1.454, -0.257], [-5.036, 1.454, -0.257], [0.0, 1.454, -0.257], [-2.518, 0.0, 0.257], [0.0, 4.361, 0.257], [-1.259, 2.18, 0.257], [-3.777, 2.18, 0.257], [-5.036, 0.0, 0.257], [-2.518, 0.0, 1.799], [0.0, 4.361, 1.799], [-1.259, 2.18, 1.799], [-3.777, 2.18, 1.799], [-5.036, 0.0, 1.799], [-1.259, 0.727, 2.313], [-5.036, -1.454, 2.313], [0.0, 2.907, 2.313], [-2.518, 2.907, 2.313], [-3.777, 0.727, 2.313], [-1.261, 0.724, 3.85], [-5.04, -1.46, 3.85], [-0.001, 2.905, 3.852], [-2.517, 2.908, 3.852], [-3.776, 0.726, 3.848], [-2.518, 1.455, 4.364], [-3.78, -0.73, 4.363], [-1.259, 3.634, 4.362], [-5.033, 1.448, 4.364], [-6.299, -0.729, 4.363], [-3.785, -0.731, 5.911], [-2.524, 1.451, 5.911], [-1.269, 3.629, 5.907], [-0.008, 1.45, 5.908], [-5.041, 1.449, 5.911], [-3.778, 2.18, 6.412], [-5.047, -0.004, 6.414], [-1.266, 2.177, 6.412], [-0.002, -0.006, 6.415], [-2.529, -0.004, 6.416], [-1.266, 2.176, 7.981], [-3.779, 2.196, 7.991], [-5.048, 0.011, 7.993], [-6.294, -2.186, 7.995], [-2.53, -0.002, 8.0], [-1.261, 0.736, 8.433], [-3.807, 0.736, 8.468], [-5.021, -1.449, 8.476], [-2.502, 2.905, 8.478], [-0.033, 2.908, 8.481], [-5.438, -0.228, 10.292], [-1.307, -0.367, 10.295], [-3.445, 1.951, 10.296], [-1.297, 1.873, 11.289], [-5.502, 1.9, 11.302], [-3.389, -0.286, 11.306], [-2.345, 0.8, 12.108], [-0.251, 2.974, 12.123], [-4.449, -1.374, 12.131], [-0.249, 0.799, 13.018], [-2.347, 2.978, 13.025], [-4.444, 0.802, 13.026], [-0.249, 2.98, 13.921], [-4.446, -1.379, 13.923], [-2.345, 0.798, 13.919], [-1.298, 1.888, 14.793], [-5.496, 1.891, 14.794], [-3.396, -0.289, 14.794], [-1.298, -0.291, 15.675], [-5.493, -0.289, 15.674], [-3.395, 1.891, 15.674], [-1.298, 1.89, 16.557], [-5.494, 1.89, 16.557], [-3.396, -0.29, 16.558], [-2.347, 0.8, 17.434], [-0.249, 2.981, 17.434], [-4.445, -1.381, 17.434], [-2.347, 2.98, 18.314], [-0.248, 0.801, 18.313], [-4.445, 0.8, 18.314], [-2.346, 0.799, 19.197], [-0.249, 2.982, 19.199], [-4.445, -1.382, 19.198], [-3.395, -0.292, 20.068], [-1.298, 1.89, 20.07], [-5.496, 1.892, 20.073]]}, "structure_relaxed_in_r2scan": {"lattice_angstrom": [[0.0, 4.361, 0.0], [-6.294, -2.18, 0.0], [-0.236, 1.184, 33.987]], "species": ["Ti", "Ti", "Ti", "B", "B", "B", "B", "B", "B", "Ti", "Ti", "Ti", "C", "C", "C", "C", "C", "C", "C", "C", "C", "C", "C", "C", "C", "C", "C", "C", "C", "C", "C", "C", "C", "C", "C", "C", "C", "C", "C", "C", "C", "C", "C", "C", "C", "C", "C", "C", "C", "C", "C", "C", "C", "C", "C", "C", "C", "C", "C", "C", "C", "C", "C", "C", "C", "C", "C", "C", "C", "C", "C", "C", "C", "C", "C", "C", "C", "C", "C", "C", "C", "C", "C", "C", "C", "C", "C", "C", "C", "C", "C", "C", "C", "C", "C", "C", "C", "C", "C", "C", "C", "C", "Ti", "Ti", "Ti", "B", "B", "B", "B", "B", "B", "Ti", "Ti", "Ti", "B", "B", "B", "B", "B", "B", "Ti", "Ti", "Ti", "B", "B", "B", "B", "B", "B", "Ti", "Ti", "Ti", "B", "B", "B", "B", "B", "B"], "cartesian_positions_angstrom": [[-3.18, 0.68, -13.009], [-5.279, -1.488, -13.016], [-1.078, 2.876, -13.013], [-3.174, 2.859, -12.108], [-1.082, 0.69, -12.121], [-5.284, 0.699, -12.1], [-2.125, -0.413, -11.281], [-4.232, 1.777, -11.28], [-0.031, 1.786, -11.284], [-4.218, -0.456, -10.292], [-0.025, 4.063, -10.306], [-2.15, 1.709, -10.284], [-1.238, 0.727, -8.479], [-3.761, 0.733, -8.46], [-2.538, 2.914, -8.459], [-5.062, -1.451, -8.474], [-6.288, 0.722, -8.461], [-1.265, 3.635, -8.01], [-3.784, -0.726, -7.996], [-5.026, 1.46, -8.009], [-2.515, 1.453, -8.0], [-0.003, 1.465, -7.99], [0.002, 1.466, -6.42], [-3.777, -0.73, -6.408], [-1.257, 3.639, -6.421], [-5.036, 1.462, -6.419], [-2.509, 1.453, -6.422], [-3.772, 2.175, -5.92], [-6.296, -2.167, -5.915], [-1.259, 2.185, -5.918], [-2.514, 0.004, -5.918], [-5.031, 0.007, -5.916], [-3.774, 2.181, -4.367], [-6.289, -2.176, -4.364], [-1.255, 2.184, -4.369], [-2.513, 0.0, -4.364], [-5.037, -0.001, -4.365], [-5.029, -1.452, -3.854], [-2.515, 2.907, -3.856], [-3.777, 0.726, -3.86], [0.001, 2.912, -3.856], [-1.254, 0.732, -3.856], [-5.036, -1.454, -2.313], [-2.518, 2.907, -2.313], [-3.777, 0.727, -2.313], [0.0, 2.907, -2.313], [-1.259, 0.727, -2.313], [-3.777, -0.727, -1.799], [-1.259, 3.634, -1.799], [-2.518, 1.454, -1.799], [-5.036, 1.454, -1.799], [0.0, 1.454, -1.799], [-3.777, -0.727, -0.257], [-1.259, 3.634, -0.257], [-2.518, 1.454, -0.257], [-5.036, 1.454, -0.257], [0.0, 1.454, -0.257], [-2.518, 0.0, 0.257], [0.0, 4.361, 0.257], [-1.259, 2.18, 0.257], [-3.777, 2.18, 0.257], [-5.036, 0.0, 0.257], [-2.518, 0.0, 1.799], [0.0, 4.361, 1.799], [-1.259, 2.18, 1.799], [-3.777, 2.18, 1.799], [-5.036, 0.0, 1.799], [-1.259, 0.727, 2.313], [-5.036, -1.454, 2.313], [0.0, 2.907, 2.313], [-2.518, 2.907, 2.313], [-3.777, 0.727, 2.313], [-1.256, 0.728, 3.857], [-5.036, -1.449, 3.857], [0.001, 2.912, 3.856], [-2.518, 2.91, 3.854], [-3.777, 0.734, 3.858], [-2.515, 1.457, 4.366], [-3.774, -0.721, 4.364], [-1.26, 3.636, 4.366], [-5.035, 1.46, 4.368], [-6.294, -0.721, 4.366], [-3.77, -0.717, 5.92], [-2.508, 1.458, 5.917], [-1.252, 3.638, 5.917], [0.005, 1.461, 5.914], [-5.032, 1.466, 5.92], [-3.764, 2.19, 6.41], [-5.035, 0.011, 6.414], [-1.253, 2.184, 6.418], [0.006, 0.01, 6.422], [-2.512, 0.006, 6.421], [-1.261, 2.183, 7.988], [-3.773, 2.194, 7.995], [-5.039, 0.01, 7.997], [-6.286, -2.174, 8.004], [-2.525, 0.009, 8.017], [-1.249, 0.745, 8.46], [-3.796, 0.735, 8.459], [-5.019, -1.451, 8.463], [-2.499, 2.916, 8.477], [-0.027, 2.919, 8.477], [-5.495, -0.26, 10.28], [-1.333, -0.412, 10.306], [-3.428, 1.94, 10.296], [-1.322, 1.864, 11.284], [-5.523, 1.883, 11.277], [-3.414, -0.309, 11.285], [-2.363, 0.773, 12.1], [-0.27, 2.958, 12.119], [-4.472, -1.391, 12.112], [-0.273, 0.772, 13.012], [-2.367, 2.959, 13.017], [-4.466, 0.789, 13.008], [-0.266, 2.958, 13.908], [-4.469, -1.394, 13.907], [-2.368, 0.777, 13.905], [-1.317, 1.869, 14.779], [-5.515, 1.872, 14.779], [-3.418, -0.308, 14.776], [-1.319, -0.309, 15.678], [-5.514, -0.309, 15.676], [-3.416, 1.872, 15.676], [-1.318, 1.871, 16.553], [-5.514, 1.872, 16.554], [-3.416, -0.308, 16.553], [-2.368, 0.781, 17.433], [-0.268, 2.963, 17.434], [-4.465, -1.399, 17.434], [-2.368, 2.962, 18.312], [-0.268, 0.782, 18.31], [-4.465, 0.781, 18.312], [-2.366, 0.781, 19.208], [-0.27, 2.965, 19.208], [-4.464, -1.399, 19.212], [-3.413, -0.314, 20.081], [-1.32, 1.875, 20.078], [-5.514, 1.877, 20.083]]}}], "notes_on_the_results": {"notes": ["the search could add or remove atoms at the chemical potentials given, as if from a reservoir, and the interface energy includes what that gained; had the two crystals been their only source, with pure elements left over, the same cells would give 5.52 J/m², or less if those elements reacted in turn"]}, "run_times": ["structure search with the learned potential PET-MAD, 3 runs (119 to 190 atoms): 692 to 933 s each on 16 vCPUs (AMD EPYC).", "r²SCAN relaxation in our DFT code, 3 runs (119 to 190 atoms): 163 to 427 s each on 16 vCPUs (AMD EPYC, Intel Xeon).", "r²SCAN single point in our DFT code (190 atoms): 726 s on 16 vCPUs (Intel Xeon).", "r²SCAN single point in our DFT code, 2 runs (119 to 138 atoms): 58 to 67 s each on 16 vCPUs (AMD EPYC)."]}